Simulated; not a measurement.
{"material": "amorphous Zn₄₀Sn₃₁Al₁₉Ga₁₀ oxide", "family": "amorphous oxide semiconductors", "design": {"base": "Zn", "second": "Al", "second_percent": 19, "third": "Sn", "third_percent": 31, "fourth": "Ga", "fourth_percent": 10}, "nominal_atomic_percent": {"Al": 7.74, "Ga": 4.07, "O": 59.27, "Sn": 12.63, "Zn": 16.29}, "method": "One cell of this glass, which learned potentials quenched from the melt and DFT then relaxed. One cell's values scatter about the glass's. Springs kept the hot anions from pairing. So fast a quench leaves more disorder than a real glass has, and the composition may really crystallise or unmix. VASP then calculated the cells in r²SCAN+rVV10 at one k-point, without spin. A cell counts as relaxed if no force is over 0.15 eV/Å. A learned potential proposes how the ions follow a strain or a field, and directions in which it slides are pinned. That can leave one cell's modulus a fifth too high. The moduli are Voigt's averages, an upper bound. Neighbours are counted within 1.32 times the cation's usual distance to its three nearest anions, and their means are over the cations. The mean bond length averages each kind of bond's median. The formation energy is from the elements' crystals and molecules, whose runs had their own cutoff and k-meshes, with no correction. The electrons' responses are plain r²SCAN's. ε∞ is from our DFT code, by perturbation theory on a 3×3×3 mesh, with the cells as VASP had relaxed them. The ions' part of κ is VASP's, with Born charges from a finite field at one k-point. The spectrum is VASP's, of independent electrons on a 3×3×3 mesh, with the empty bands raised by HSE06's shift. Tauc's line is fitted where α is 30,000 to 200,000 per cm, and no gap is given where it ends well below the cells' lowest transitions. The index is at 633 nm, from our DFT code's ε∞, with that spectrum's dispersion.", "check_against_measurements": {"summary": "Against measurements on dense films and bulk glasses of oxides and oxynitrides, this method's mean error, and its root-mean-square error in a change, were: density 1% low and 5% (45 cases); Young's modulus 18% low and 21% (29 cases); index 1% high and 3% (34 cases); dielectric constant κ 3% low and 37% (76 cases); Tauc gap 13% low and 23% (31 cases, and 1 with no value). Over amorphous materials of all sorts, they were 1% high and 2% for 50 bond lengths, and 1% high and 13% for 53 coordination numbers. No formation energy or thermal conductivity was compared. Those cases had ε∞ from VASP's finite field at one k-point, so the index and κ with our DFT code's ε∞ haven't been compared with measurements.", "properties": {"density": {"bar": "met", "least_change_taken_as_resolved": "12%"}, "Young's modulus": {"bar": "missed, with an error in a change of 21% (23% among films), against a bar of 11% and 64% for predicting no change", "least_change_taken_as_resolved": "26%"}, "refractive index": {"bar": "missed, with an error in a change of 4.1% among films, against a bar of 3.5% and 19% for predicting no change", "least_change_taken_as_resolved": "7%"}, "dielectric constant κ": {"bar": "missed, with an error in a change of 37% (45% among films), against a bar of 15% and 90% for predicting no change", "least_change_taken_as_resolved": "57%"}, "mean bond length": {"bar": "missed, with an error in a change of 2.7% among films, against a bar of 2% and 22% for predicting no change", "least_change_taken_as_resolved": "4%"}, "mean coordination number": {"bar": "missed, with an error in a change of 13% (15% among films), against a bar of 10% and 69% for predicting no change", "least_change_taken_as_resolved": "17%"}}}, "atoms_in_the_cell": {"Al": 8, "Ga": 4, "O": 60, "Sn": 13, "Zn": 16}, "density_g_per_cm3": 5.252, "youngs_modulus_gpa": 102.622, "mean_coordination": 4.756, "mean_bond_length_angstrom": 1.974, "formation_energy_ev_per_atom": -1.993, "static_dielectric_constant": 11.467, "refractive_index": 1.952, "bulk_modulus_gpa": 93.61, "shear_modulus_gpa": 38.952, "electronic_dielectric_constant": 3.667, "hse06_gap_between_levels_at_gamma_ev": 2.848, "failures": [], "structure_from_the_learned_potential": {"cubic_cell_side_angstrom": 10.865, "positions_angstrom": {"Al": [[6.876, 9.621, 2.932], [6.411, 0.953, 1.619], [9.74, 3.088, 6.983], [7.923, 8.224, 8.188], [2.594, 3.513, 10.147], [9.514, 7.362, 10.586], [5.586, 10.244, 8.933], [5.277, 2.802, 9.061]], "Ga": [[3.024, 5.04, 4.0], [9.738, 10.655, 3.854], [3.652, 0.376, 0.11], [1.184, 6.162, 8.995]], "O": [[5.512, 1.277, 5.546], [8.833, 4.384, 0.685], [9.72, 1.75, 0.482], [10.541, 10.667, 2.099], [10.257, 1.423, 7.618], [0.441, 3.411, 6.117], [3.693, 9.968, 4.666], [2.357, 4.908, 0.411], [1.839, 7.327, 1.301], [2.029, 8.162, 6.09], [4.341, 3.744, 10.159], [8.151, 0.948, 9.438], [8.64, 6.963, 9.117], [9.165, 1.642, 3.705], [1.971, 10.496, 0.414], [1.923, 1.297, 3.112], [7.206, 2.506, 1.647], [7.998, 7.378, 0.741], [7.383, 7.453, 6.74], [6.843, 8.987, 9.347], [10.02, 7.737, 5.268], [2.482, 2.103, 0.406], [9.189, 4.735, 6.157], [4.021, 3.829, 3.023], [2.197, 2.019, 8.729], [7.464, 6.588, 3.944], [6.516, 3.474, 4.538], [4.437, 2.919, 7.516], [6.254, 9.011, 4.637], [4.951, 1.052, 9.366], [4.258, 9.893, 7.631], [10.173, 6.71, 2.195], [2.515, 1.325, 6.175], [8.139, 2.26, 6.574], [6.776, 3.6, 9.551], [8.57, 9.191, 3.345], [10.194, 8.977, 0.04], [3.948, 6.605, 3.954], [10.844, 6.163, 10.476], [1.239, 5.556, 3.672], [9.01, 4.462, 3.433], [4.709, 1.098, 1.425], [0.351, 3.524, 1.978], [5.755, 8.465, 2.199], [5.148, 6.754, 10.684], [2.626, 7.231, 9.178], [9.243, 9.334, 7.68], [6.594, 0.461, 3.304], [1.872, 4.456, 8.688], [0.117, 6.786, 7.654], [6.349, 5.346, 1.854], [6.623, 10.52, 7.43], [1.464, 8.993, 3.356], [3.233, 4.239, 5.632], [8.366, 10.681, 5.446], [1.197, 9.712, 8.143], [9.594, 3.857, 8.602], [7.23, 10.304, 1.086], [0.146, 10.427, 5.247], [4.684, 9.689, 10.442]], "Sn": [[1.964, 0.112, 4.64], [5.283, 10.218, 5.864], [8.296, 5.906, 2.095], [0.927, 9.126, 1.353], [0.768, 5.467, 1.425], [8.587, 2.901, 9.999], [0.191, 8.645, 6.784], [8.08, 8.22, 5.088], [9.282, 2.926, 2.114], [6.174, 8.387, 0.271], [8.541, 0.395, 7.49], [7.398, 1.589, 4.81], [2.205, 3.273, 7.047]], "Zn": [[3.296, 2.313, 2.205], [2.823, 8.575, 7.901], [0.914, 0.647, 8.354], [9.1, 10.646, 0.373], [10.685, 4.62, 4.714], [0.893, 1.352, 1.354], [7.727, 4.912, 5.005], [2.985, 8.143, 4.408], [5.777, 4.95, 10.769], [5.898, 3.652, 2.641], [9.333, 5.72, 7.836], [5.576, 6.76, 3.085], [3.637, 0.981, 7.752], [3.258, 6.755, 0.058], [4.862, 3.14, 5.623], [0.352, 7.419, 3.791]]}}, "structure_relaxed_by_dft": {"cubic_cell_side_angstrom": 10.854, "positions_angstrom": {"Al": [[6.868, 9.612, 2.923], [6.405, 0.955, 1.611], [9.733, 3.084, 6.983], [7.912, 8.208, 8.178], [2.594, 3.508, 10.144], [9.502, 7.354, 10.578], [5.585, 10.235, 8.923], [5.28, 2.796, 9.045]], "Ga": [[3.01, 5.035, 4.001], [9.722, 10.641, 3.855], [3.644, 0.38, 0.104], [1.181, 6.151, 8.985]], "O": [[5.511, 1.281, 5.533], [8.823, 4.383, 0.685], [9.725, 1.752, 0.475], [10.517, 10.652, 2.092], [10.251, 1.417, 7.629], [0.439, 3.399, 6.115], [3.696, 9.97, 4.649], [2.363, 4.908, 0.417], [1.84, 7.327, 1.3], [2.035, 8.196, 6.077], [4.341, 3.732, 10.15], [8.138, 0.943, 9.431], [8.623, 6.949, 9.114], [9.154, 1.646, 3.694], [1.959, 10.479, 0.387], [1.898, 1.296, 3.111], [7.212, 2.501, 1.635], [7.988, 7.376, 0.741], [7.366, 7.436, 6.729], [6.842, 8.982, 9.335], [10.008, 7.728, 5.26], [2.477, 2.102, 0.411], [9.176, 4.724, 6.16], [4.013, 3.822, 3.025], [2.207, 2.011, 8.735], [7.458, 6.585, 3.932], [6.507, 3.475, 4.533], [4.431, 2.914, 7.505], [6.246, 9.004, 4.63], [4.96, 1.05, 9.365], [4.26, 9.88, 7.621], [10.156, 6.716, 2.178], [2.512, 1.32, 6.164], [8.138, 2.257, 6.571], [6.78, 3.598, 9.536], [8.559, 9.177, 3.334], [10.181, 8.969, 0.027], [3.946, 6.597, 3.96], [10.827, 6.152, 10.467], [1.223, 5.557, 3.668], [9.004, 4.46, 3.432], [4.701, 1.091, 1.439], [0.357, 3.525, 1.972], [5.748, 8.457, 2.196], [5.152, 6.743, 10.665], [2.629, 7.222, 9.173], [9.23, 9.315, 7.663], [6.601, 0.467, 3.296], [1.866, 4.441, 8.688], [0.119, 6.782, 7.634], [6.342, 5.333, 1.845], [6.617, 10.512, 7.42], [1.463, 8.996, 3.347], [3.216, 4.238, 5.634], [8.357, 10.673, 5.439], [1.192, 9.695, 8.153], [9.6, 3.853, 8.602], [7.218, 10.293, 1.08], [0.14, 10.404, 5.255], [4.677, 9.673, 10.423]], "Sn": [[1.955, 0.106, 4.638], [5.277, 10.213, 5.85], [8.284, 5.901, 2.093], [0.919, 9.121, 1.345], [0.772, 5.467, 1.43], [8.585, 2.897, 9.991], [0.193, 8.642, 6.773], [8.068, 8.207, 5.081], [9.284, 2.928, 2.113], [6.167, 8.378, 0.267], [8.535, 0.39, 7.484], [7.394, 1.598, 4.804], [2.202, 3.258, 7.046]], "Zn": [[3.285, 2.3, 2.216], [2.83, 8.567, 7.902], [0.905, 0.637, 8.414], [9.09, 10.636, 0.369], [10.665, 4.617, 4.718], [0.883, 1.353, 1.336], [7.715, 4.915, 5.002], [2.991, 8.141, 4.387], [5.775, 4.937, 10.752], [5.887, 3.64, 2.634], [9.326, 5.712, 7.833], [5.56, 6.742, 3.064], [3.629, 0.966, 7.744], [3.265, 6.742, 0.062], [4.847, 3.141, 5.606], [0.34, 7.423, 3.779]]}}, "run_times": ["melt and quench on the learned potential PET-MAD-S 1.6, 6 runs (98 to 103 atoms): 7,706 to 10,529 s each on 4 vCPUs (AMD EPYC).", "r²SCAN response to a field in our DFT code, 4 runs (98 to 103 atoms): 24 to 29 s each on one H100."]}